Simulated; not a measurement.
{"material": "amorphous Al₅₄Ca₃₀Si₁₆ oxynitride with 38% N", "nominal_atomic_percent": {"Al": 24.53, "Ca": 13.63, "N": 20.74, "O": 33.84, "Si": 7.27}, "how_its_cells_were_made": "The learned potential PET-MAD-S 1.6 cooled 6 melts of about 99 atoms (starting temperature 3500 to 3900 K) at 77 to 85 K/ps, with its pressure corrected to DFT's, to 45% of their starting temperature, and then to 300 K in a few ps. VASP, in r²SCAN+rVV10 without spin, then relaxed each glass's atoms and volume at 0 K. Springs kept the hot anions from pairing. So fast a quench leaves more disorder than a real glass has, and the composition may really crystallise or unmix.", "cell": "Number 1 of 6. One cell's values scatter about the glass's.", "atoms_in_the_cell": {"Al": 25, "Ca": 14, "N": 21, "O": 34, "Si": 7}, "structure": {"method": "A learned potential's quench, last relaxed in r²SCAN+rVV10 by our DFT code.", "cubic_cell_side_angstrom": 10.798, "positions_angstrom": {"Al": [[10.18, 5.17, 1.37], [6.06, 7.72, 10.1], [7.65, 5.33, 6.4], [9.24, 2.73, 10.43], [9.4, 10.24, 6.51], [5.06, 6.33, 1.33], [8.36, 7.78, 8.08], [3.62, 9.5, 9.37], [2.38, 6.95, 7.94], [4.93, 0.19, 2.94], [3.96, 8.55, 1.63], [5.82, 2.97, 6.57], [5.84, 4.18, 3.97], [7.19, 8.19, 5.16], [5.36, 7.6, 7.18], [3.74, 0.9, 6.26], [4.95, 1.6, 9.18], [8.86, 2.61, 7.02], [1.54, 9.61, 5.64], [3.13, 0.53, 0.54], [7.44, 5.91, 3.14], [1.44, 3.09, 0.24], [0.73, 1.49, 5.58], [1.89, 9.57, 3.26], [0.48, 9.32, 8.48]], "Ca": [[10.75, 4.77, 8.61], [6.61, 10.53, 7.66], [3.0, 2.71, 3.66], [5.18, 3.25, 1.16], [7.43, 0.48, 0.63], [0.16, 1.36, 2.74], [3.55, 4.75, 9.57], [6.95, 4.57, 9.53], [1.45, 7.54, 0.3], [7.56, 0.95, 4.42], [3.27, 6.68, 4.92], [10.52, 4.71, 4.5], [10.04, 7.97, 3.03], [0.1, 10.51, 0.26]], "N": [[7.59, 7.71, 3.39], [7.23, 7.12, 6.79], [4.91, 0.48, 4.82], [5.82, 5.24, 2.48], [3.36, 0.66, 9.37], [7.86, 7.3, 9.77], [5.19, 8.66, 8.74], [5.76, 8.12, 1.16], [3.8, 9.45, 3.25], [1.27, 0.12, 4.39], [8.47, 9.1, 1.11], [0.13, 9.06, 6.67], [3.08, 9.47, 0.34], [5.35, 8.38, 5.47], [10.56, 3.88, 0.18], [2.12, 1.51, 6.84], [8.85, 4.75, 2.61], [9.85, 1.21, 6.31], [3.29, 6.8, 1.7], [2.76, 4.09, 1.05], [4.29, 1.29, 1.72]], "O": [[1.69, 8.27, 4.48], [1.34, 6.54, 6.55], [8.62, 9.54, 7.96], [2.16, 8.62, 8.57], [0.81, 5.72, 2.31], [4.85, 3.41, 5.16], [6.59, 10.26, 2.66], [3.93, 6.53, 7.25], [9.88, 6.87, 7.74], [1.56, 1.4, 0.89], [6.68, 2.85, 3.12], [6.45, 4.41, 7.36], [9.96, 6.9, 5.05], [9.17, 4.31, 6.42], [7.29, 2.03, 6.4], [0.75, 9.27, 2.01], [7.09, 5.15, 4.75], [6.32, 0.67, 9.57], [8.9, 1.9, 2.77], [9.9, 6.83, 0.79], [8.11, 9.73, 5.37], [8.88, 3.16, 8.76], [1.77, 6.03, 9.27], [10.4, 8.63, 9.9], [5.33, 6.03, 10.37], [5.12, 3.22, 9.74], [0.78, 0.21, 8.88], [0.82, 2.8, 4.37], [2.84, 4.92, 3.69], [4.9, 1.67, 7.38], [9.4, 1.11, 0.06], [3.26, 9.85, 6.16], [7.71, 3.14, 0.66], [1.7, 2.83, 9.24]], "Si": [[8.1, 3.23, 2.3], [9.05, 7.98, 10.77], [4.4, 9.62, 4.9], [1.96, 1.34, 8.53], [10.7, 7.33, 6.39], [2.46, 5.35, 2.15], [7.11, 8.74, 2.1]]}}, "density": {"method": "The volume that VASP's r²SCAN+rVV10 gave after the learned potential's quench.", "known_error": "It was 4% from the measured density (root mean square) in 45 oxide glasses and dense films.", "g_per_cm3": 2.99}, "thermal_conductivity": {"method": "Calculated by the harmonic theory of Allen and Feldman, in r²SCAN+rVV10 without spin, by our plane-wave PAW DFT code. That relaxed the cell's atoms again at its volume, to 0.003 eV/Å, and found its force constants by perturbation theory, at 500 eV and Γ. They were interpolated to 4×4×4 wavevectors, with the long-ranged forces of the Born charges. A mode's diffusivity sums its couplings to the others by the heat flux, and we gave that sum's delta function a Gaussian's standard deviation of 1.4 meV, which is four spacings of the lower half of the modes. The modes have Bose–Einstein statistics, and the structure is frozen at every temperature. Anharmonicity, the long free paths of sound waves, any electrons' heat and a film's interfaces are left out.", "known_error": "It usually reads low, and it failed its check on films. For about 55 bulk oxide glasses at room temperature, it gave a median 0.8 of the measured value, and 0.65 to 1.1 for eight in ten. About a quarter of those were measured as diffusivities, which we multiplied by our own heat capacities. For 19 oxide and nitride films the median was 0.8 too, but that range was 0.5 to 1.6, and it predicted the changes between one laboratory's films no better than assuming none. In–Zn and In–Ga–Zn oxides read 0.45 to 0.75, and no oxide of Hf or Zr could be checked. Other temperatures are nearly unchecked, and the cold values can be much lower still, as Si₃N₄'s was at 100 K.", "at_300_k_w_per_m_k": 1.1, "along_x_y_and_z_at_300_k_w_per_m_k": [1.1, 1.03, 1.16], "by_temperature_w_per_m_k": {"100 K": 0.486, "150 K": 0.726, "200 K": 0.894, "250 K": 1.01, "300 K": 1.1, "400 K": 1.21, "500 K": 1.27, "600 K": 1.3}}, "dielectric_response": {"method": "Perturbation theory in r²SCAN+rVV10 by our DFT code, on a shifted 2×2×2 mesh, with the ions' part from the harmonic modes at Γ. One soft mode can dominate that part in a cell.", "known_error": "These weren't themselves checked against measurements. In 356 oxide cells both constants were a median 2% above those of a method in VASP, whose static constant erred by about 25% against measured oxides. That one was 1.6 to 1.8 times too high for five of nine films with much La or Zr, and only 0.4 to 0.6 of the four highest measured constants, those of Nb₂O₅, SrTa₂O₆, LaLuO₃ and a bismuth borate.", "electronic_dielectric_constant": 3.38, "static_dielectric_constant": 11.8, "mean_born_charges_e": {"Al": 2.51, "Ca": 2.4, "N": -2.31, "O": -2.03, "Si": 3.0}}, "run_times": ["r²SCAN+rVV10 relaxation, perturbation theory with a field and Allen–Feldman sums in our DFT code (101 atoms): 386 s on 16 vCPUs (AMD EPYC)."]}